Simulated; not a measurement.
{"formula": "Hf2ON2", "space_group": "P1", "property": "refractive index and optical absorption", "method": {"name": "r²SCAN by independent particles, moved to HSE06's gap, without excitons, local fields, phonons or spin–orbit coupling", "program": "dft", "known_error": "In our tests on 54 crystals with direct gaps over 1.2 eV, it missed the refractive index measured below the gap by 3% on average, while Abbe numbers were about a quarter too high, and absorption near the edge was often only half the measured."}, "notes": ["The onsets share the error of HSE06's gap. In our tests on 150 semiconductors to which it gave 1 to 4 eV, HSE06 missed the measured gap by 0.3 eV on average, and was up to about 1 eV too narrow in ionic ones.", "The remaining notes are on the crystal's structure and ground state.", "The gap in r²SCAN is typically 20 to 30% too narrow, by our tests."], "values": {"refractive_index_at_long_wavelengths": 2.48, "electronic_permittivity": 6.13, "refractive_index_at_589_nm": 2.57, "refractive_index_at_589_nm_by_polarisation": {"at 26° from c": 2.55, "at 26° from b": 2.57, "at 44° from a": 2.59}, "birefringence_at_long_wavelengths": 0.034, "birefringence_at_589_nm": 0.04, "abbe_number": 21, "onset_of_direct_absorption_at_1_per_μm_eV": 3.71, "onset_above_band_gap_eV": 0.55, "onset_of_direct_absorption_at_10_per_μm_eV": 4.24, "direct_absorption_at_589_nm_per_μm": 0, "efficiency_of_an_ideal_solar_cell_0.5_μm_thick_by_direct_absorption_percent": 1.0}, "structure": {"cell": {"a": 8.685, "b": 8.699, "c": 8.708, "alpha": 109.26, "beta": 109.55, "gamma": 109.38}, "sites": [["Hf", "1a", 0, 0, 0], ["Hf", "1a", 0.0005, 0.4914, 0.5006], ["Hf", "1a", 0.033, 0.7425, 0.2722], ["Hf", "1a", 0.2121, 0.4555, 0.2378], ["Hf", "1a", 0.2409, 0.28, 0.5173], ["Hf", "1a", 0.2476, 0.7727, 0.0282], ["Hf", "1a", 0.2792, 0.0222, 0.7332], ["Hf", "1a", 0.4701, 0.24, 0.215], ["Hf", "1a", 0.4953, 0.4992, 0.9863], ["Hf", "1a", 0.5015, 0.9807, 0.4815], ["Hf", "1a", 0.5288, 0.7482, 0.7749], ["Hf", "1a", 0.7139, 0.9552, 0.2392], ["Hf", "1a", 0.7484, 0.1984, 0.9531], ["Hf", "1a", 0.7577, 0.71, 0.4509], ["Hf", "1a", 0.7918, 0.5296, 0.7413], ["Hf", "1a", 0.9724, 0.239, 0.7038], ["O", "1a", 0.2279, 0.9829, 0.9405], ["O", "1a", 0.2582, 0.0243, 0.4735], ["O", "1a", 0.458, 0.4986, 0.2178], ["O", "1a", 0.5393, 0.4817, 0.7556], ["O", "1a", 0.5496, 0.2674, 0.0106], ["O", "1a", 0.7172, 0.267, 0.7254], ["O", "1a", 0.757, 0.7613, 0.7171], ["O", "1a", 0.948, 0.4577, 0.2131], ["N", "1a", 0.0064, 0.2331, 0.9562], ["N", "1a", 0.0364, 0.7678, 0.5366], ["N", "1a", 0.041, 0.5215, 0.761], ["N", "1a", 0.2316, 0.2512, 0.7604], ["N", "1a", 0.2412, 0.2148, 0.2609], ["N", "1a", 0.2726, 0.5365, 0.5215], ["N", "1a", 0.2728, 0.7173, 0.2535], ["N", "1a", 0.4487, 0.7128, 0.9706], ["N", "1a", 0.4888, 0.9537, 0.7193], ["N", "1a", 0.5077, 0.0345, 0.2602], ["N", "1a", 0.7235, 0.4512, 0.4568], ["N", "1a", 0.738, 0.9563, 0.5068], ["N", "1a", 0.7666, 0.7216, 0.213], ["N", "1a", 0.7727, 0.004, 0.0336], ["N", "1a", 0.9649, 0.2179, 0.4389], ["N", "1a", 0.9876, 0.7561, 0.0223]], "relaxed_in": "r²SCAN", "starting_structure": "a calculated one from the Materials Project"}, "ground_state": {"method": "r²SCAN", "program": "dft", "energy_above_hull_meV_per_atom": 2, "magnetic_order": "none"}, "notes_on_the_results": {"notes": ["Every transition is moved up by 0.74 eV, which makes the least direct gap 3.26 eV, as in HSE06. The band gap in HSE06 is 3.16 eV, and without phonons nothing is absorbed between the two.", "The transition across r²SCAN's least direct gap, at Γ, is weak: its Kane energy 2|p|²/m is 0.05 eV, as a mean over polarisations. The first transition at that point whose mean Kane energy is 1 eV or more lies 1.19 eV higher.", "Direct absorption that is under 1 per μm, but can still matter in a thick piece, begins at the least direct gap of 3.26 eV.", "Some polarisation reaches 1 per μm at 3.57 eV, and at 3.80 eV all of them do, a spread of 0.23 eV. The first polarisation lies at 62° from a and the last at 30° from a, 81° apart.", "Up to 10 eV, the mean ε₂, smoothed by 0.1 eV, has a peak of 7.3 at 5.5 eV.", "Sunlight (AM1.5G) offers 1.2 mA/cm² above the band gap of 3.16 eV, of which a film 500 nm thick on a mirror, with no reflection at its front, absorbs 0.4 by direct transitions. With only the radiative loss of a perfect absorber with that gap, a film's efficiency would be 1.0%."]}, "run_times": {"this_property": ["HSE06 single point with band energies (40 atoms, 3×3×3 k-mesh, bands at 8 k-points): 2.1 min on 32 vCPUs (AMD EPYC).", "r²SCAN single point with independent-particle optics (40 atoms, 48 k-points, 464 bands, k·p interpolation between the k-points): 2.3 min on 16 vCPUs (AMD EPYC).", "r²SCAN single point with independent-particle optics (40 atoms, 48 k-points, 1 k-point for the optics, 141 empty bands): 1.7 min on 16 vCPUs (AMD EPYC).", "Together these used 2.2 vCPU-hours."]}}